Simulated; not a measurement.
{"formula": "Pt9CuGa2", "space_group": "P4/mmm", "property": "Bader charges", "method": {"name": "r²SCAN, with Bader's analysis of the density", "program": "our DFT code", "known_error": "In our tests on over 100 crystals, our DFT code's and VASP's mean charges of an element differed by 0.01 e in the median, and by about 0.3 e at most, in perchlorates, where our DFT code's match a calculation with all the electrons."}, "notes": ["Sites are numbered by element in the order of the structure's list, and are given only where an element's atoms differ by 0.05 e or more.", "A Bader charge is not an oxidation state: in a salt it's usually smaller, and in an alloy it also counts how the atoms share the space.", "Our own script averages the atoms' charges, and gives any maximum of the density on a bond between two like atoms of a non-metal or metalloid to those atoms.", "Electrons between the atoms, as in an electride, count as an atom's unless the density has a maximum there.", "The values leave out spin–orbit coupling."], "values": {"mean_charges_e": {"Pt": -0.28, "Cu": 0.5, "Ga": 1.02}, "charges_of_unlike_sites_e": {"Pt1": -0.18, "Pt2": -0.32, "Pt3": -0.34, "Pt4": -0.26}, "mean_basin_volumes_Å3": {"Pt": 16.3, "Cu": 10.0, "Ga": 10.1}}, "structure": {"cell": {"a": 3.892, "c": 11.699}, "sites": [["Pt", "1a", 0, 0, 0], ["Pt", "2e", 0, 0.5, 0.5], ["Pt", "2g", 0, 0, 0.3331], ["Pt", "4i", 0, 0.5, 0.1651], ["Cu", "1c", 0.5, 0.5, 0], ["Ga", "2h", 0.5, 0.5, 0.3297]], "relaxed_in": "r²SCAN", "starting_structure": "a calculated one from the Alexandria database"}, "ground_state": {"method": "r²SCAN", "program": "our DFT code", "energy_above_hull_meV_per_atom": 38, "magnetic_order": "none"}, "run_times": {"this_property": ["Our DFT code, r²SCAN single point with Bader charges (12 atoms, 486 k-points): 63 s on 4 vCPUs (Intel Xeon)."]}}